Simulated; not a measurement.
{"formula": "AlP", "space_group": "F-43m", "property": "the elastic constants, and the bulk, shear and Young's moduli", "method": {"name": "small strains, starting from the crystal as relaxed in LDA", "program": "our DFT code", "run_in": "LDA", "as_run": ["Our DFT code strained the relaxed crystal, in LDA."], "in_general": "The cell is strained slightly along each independent direction, its atoms are relaxed, and the elastic constants are read from the stresses, in the ground state's own method and magnetic order. The moduli are Hill's means for a dense polycrystal at 0 K. They say how a perfect crystal gives at first, and nothing of when it yields or breaks. Our DFT code, VASP or ABINIT gives the forces and stresses, and our own scripts fit the constants to them. Outside our DFT code they also relax the atoms, and they correct VASP's stress for its cutoff."}, "notes": ["Our DFT code strained the relaxed crystal, in LDA."], "values": {"bulk_modulus_in_GPa": 90, "shear_modulus_in_GPa": 47, "Young's_modulus_in_GPa": 121}, "structure": {"cell": {"a": 5.434}, "sites": [["Al", "4a", 0, 0, 0], ["P", "4c", 0.25, 0.25, 0.25]], "relaxed_in": "LDA", "starting_structure": "a measured one from the Crystallography Open Database"}, "notes_on_the_results": {"notes": ["Elastic constants in GPa (atoms relaxed under strains of about 1%): C₁₁ = 132, C₁₂ = 68.7, C₄₄ = 61.5.", "A polycrystal, by Hill's mean: bulk modulus 89.9 GPa, shear modulus 47.2 GPa, Young's modulus 121 GPa, Poisson's ratio 0.28."]}, "run_times": {"this_calculation": ["Our DFT code, LDA relaxation in a fixed cell for the elastic constants, 2 runs (2 atoms, 432 k-points, 3 steps): 2 to 6 s each on 4 vCPUs (Intel Xeon)."]}}